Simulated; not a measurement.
{"formula": "AgZn2GaSe4", "space_group": "I-42m", "property": "band gap under pressure", "method": {"name": "r²SCAN, from cells of slightly less and more volume with the shape and atoms relaxed, at 0 K", "program": "dft", "known_error": "In our tests of r²SCAN on nine mostly stiff crystals without moments, the gap's dE/d ln V was on average 1.0 eV from the measured one and its dE/dP 7 meV per GPa, though a soft crystal's error per GPa can be many times that."}, "notes": ["The remaining notes are on the crystal's structure and ground state.", "r²SCAN puts Cu's and Ag's filled d levels too high, so such a compound's gap is typically 0.6 to 1.1 eV too narrow, and can close."], "caution": "The crystal's structure or ground state is in some doubt; see the notes after the results.", "structure": {"cell": {"a": 5.824, "c": 11.213}, "sites": [["Ag", "2a", 0, 0, 0], ["Zn", "4d", 0, 0.5, 0.25], ["Ga", "2b", 0, 0, 0.5], ["Se", "8i", 0.2346, 0.2346, 0.3707]], "relaxed_in": "r²SCAN", "starting_structure": "a calculated one from the Materials Project"}, "values": {"gap_slope_with_pressure_meV_per_GPa": 61.7, "gap_slope_with_log_volume_eV": -3.82, "least_direct_gap_slope_with_log_volume_eV": -3.82, "hydrostatic_bulk_modulus_GPa": 62.0}, "ground_state": {"method": "r²SCAN", "program": "dft", "energy_above_hull_meV_per_atom": 9, "band_gap_eV": 1.27, "magnetic_order": "none"}, "notes_on_the_results": {"notes": ["With 2% less and more volume (steps of 0.02 in ln V), and the shape and atoms relaxed, the pressure changes by +1.30 and −1.18 GPa, which is a bulk modulus of 62.0 GPa. Each 1% of volume changes a by 0.32% and c by 0.35%.", "The r²SCAN gap changes by +78 meV when squeezed and by −75 meV when stretched, so dE/d ln V is −3.82 eV and dE/dP is 61.7 meV per GPa.", "The gap stays direct, so the least direct gap has nearly the same slope.", "The remaining notes are on the crystal's structure and ground state.", "Learned potentials relaxed some other structures of this formula and put them higher, and DFT didn't calculate them, so one may still be lower."]}, "run_times": {"this_property": ["r²SCAN relaxation in a fixed cell, 5 runs (8 atoms, 200 k-points): from 17 s (1 step) to 28 s (2 steps) on 4 vCPUs (AMD EPYC), summing to 2.0 min.", "r²SCAN single point with band energies, 3 runs (8 atoms, 75 k-points, bands at 37 k-points): 11 to 14 s each on 4 vCPUs (AMD EPYC), summing to 38 s.", "Together these used 11 vCPU-minutes."]}}